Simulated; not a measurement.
{"formula": "YPd3Al2", "space_group": "P6_3/mmc", "property": "electric field gradients and quadrupole couplings", "method": {"name": "r²SCAN", "program": "our DFT code", "known_error": "In our tests on 74 crystals, 83 quadrupole couplings of various elements lay typically 10% from the measured ones, and within 25% four times in five, though small ones can be far off."}, "notes": ["The gradients are for atoms at rest. Vzz is the tensor's principal value of largest size. A coupling is the size of eQVzz/h, for the isotope's tabulated quadrupole moment Q (Stone, IAEA, INDC(NDS)-0833, 2021). A site's number counts its element's sites in the structure's order."], "caution": "Some of these results are doubtful; see the notes after them.", "structure": {"cell": {"a": 4.329, "c": 12.695}, "sites": [["Y", "2b", 0, 0, 0.25], ["Pd", "2a", 0, 0, 0], ["Pd", "4f", "1/3", "2/3", 0.1262], ["Al", "4f", "1/3", "2/3", 0.573]], "relaxed_in": "r²SCAN", "starting_structure": "a calculated one from the Open Quantum Materials Database"}, "values": {"sites": {"Y": {"Vzz_1e21_V_per_m2": -3.44, "asymmetry": 0.0}, "Pd1": {"Vzz_1e21_V_per_m2": null}, "Pd2": {"Vzz_1e21_V_per_m2": -0.8, "asymmetry": 0.0, "isotope": "105Pd", "quadrupole_coupling_size_MHz": 12.8, "highest_NQR_line_MHz": 3.83}, "Al": {"Vzz_1e21_V_per_m2": 1.43, "asymmetry": 0.0, "Vzz_axis": "along c (towards a neighbouring Pd)", "isotope": "27Al", "quadrupole_coupling_size_MHz": 5.06, "highest_NQR_line_MHz": 1.52}}}, "ground_state": {"method": "r²SCAN", "program": "our DFT code", "energy_above_hull_meV_per_atom": 0, "magnetic_order": "none"}, "notes_on_the_results": {"notes": ["In 10²¹ V/m², Vzz comes out as +0.96 (asymmetry 0.00) at Pd1. That isn't given as a value, since it changes much with the k-points.", "By Löwdin's projections, Al's p orbital along the axis of Vzz holds 0.72 electrons, and the two across it 0.81 each on average. These counts move charge from anions to cations, so they compare only between sites with like neighbours, and to about 0.03 electron. In our tests an imbalance of under 0.2 electron followed the gradient poorly.", "The gradient at Pd2 is what is left of large parts that cancel. In our repeats of gradients over 0.3 × 10²¹ V/m² that passed our other checks, our DFT code's and VASP's sizes differed by over a quarter at 3 of 36 sites of Pd and 12 of 55 of Pt.", "At Y and Pd2, a coarser mesh of k-points may change the gradient by up to a quarter, or by 0.04 × 10²¹ V/m² where it is small."]}, "run_times": {"this_property": ["Our DFT code, r²SCAN single point with electric field gradients (12 atoms, 1,125 k-points): 7 s on 16 vCPUs (AMD EPYC).", "Our DFT code, r²SCAN single point with electric field gradients (12 atoms, 576 k-points): 9 s on 4 vCPUs (AMD EPYC).", "Our DFT code, r²SCAN single point (12 atoms, 576 k-points): 23 s on 4 vCPUs (AMD EPYC).", "Together these used 4.0 vCPU-minutes."]}}